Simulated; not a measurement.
{"formula": "TiVH4", "space_group": "P4/mmm", "property": "optical response and colour of a metal", "method": {"name": "r²SCAN", "program": "dft", "known_error": "In our tests on 21 metals, its reflectance near 633 nm missed the measured one by 4 percentage points in the median, but by 19 to 28 in copper, TiN and AuAl₂, and in an earlier test by 38 in VN."}, "notes": ["The spectrum is that of independent particles, without local fields or spin–orbit coupling. The free electrons' damping isn't calculated, but taken as 0.1 eV. The transitions between bands are smeared by 0.1 eV, and their lifetimes, which would smooth peaks and dips, are left out.", "A reflectance is a flat surface's at normal incidence, and the colour is that of its mirror reflection in daylight. They and ε are means over polarisations. The film is free-standing and has that mean ε, and the sunlight is AM1.5G. The sphere is far smaller than the wavelength, and a value for a range is a mean over photon energy.", "These are the figures of the magnetic order that is given, and can change much with that order. The plasma energy and colour can be far off if the moments are false.", "The lowest plasmon is taken as the first energy at which ε₁ rises through zero with an ε₂ under 2, or under 5 if that zero is sharp. The strongest peak of energy loss can lie far higher. Over 8 eV ε₁ often grazes zero, so the plasmon can be many eV wide, and another zero could have counted. Its energy hasn't been tested against measurement.", "The remaining notes are on the crystal's structure and ground state.", "r²SCAN can give a metal moments that are too large, or that the real one lacks, and can choose the wrong order."], "structure": {"cell": {"a": 3.082, "c": 4.333}, "sites": [["Ti", "1a", 0, 0, 0], ["V", "1d", 0.5, 0.5, 0.5], ["H", "4i", 0, 0.5, 0.2594]], "relaxed_in": "r²SCAN", "starting_structure": "a calculated one from the Alexandria database"}, "values": {"unscreened_plasma_energy_of_free_electrons_eV": 3.56, "least_unscreened_plasma_energy_over_polarisations_eV": 2.63, "polarisation_of_plasmon_and_onset": "across c", "lowest_plasmon_eV": 12.63, "interband_onset_eV": null, "reflectance_percent": {"450 nm": 45, "550 nm": 51, "633 nm": 54, "650 nm": 54}, "permittivity_at_633_nm": {"ε1": -1.8, "ε2": 18}, "interband_ε2": {"0.5 eV": 19, "0.75 eV": 26, "1 eV": 26, "1.25 eV": 26, "1.5 eV": 26, "2 eV": 17, "3 eV": 10, "5 eV": 4.4}, "plasmonic_quality_−ε1/ε2_at_633_nm": 0.1, "colour_CIELAB": {"L*": 77, "a*": -1, "b*": 6, "C*": 6}, "sunlight_absorbed_by_an_opaque_piece_percent": 47, "daylight_through_a_10_nm_film_percent": 29, "width_of_hyperbolic_range_eV": 0.0, "absorption_of_a_small_sphere_in_water_um2_per_um3": {"400 to 700 nm": 20, "700 to 1350 nm": 5.4}, "mean_interband_ε2_from_800_to_2500_nm": 25}, "ground_state": {"method": "r²SCAN", "program": "dft", "energy_above_hull_meV_per_atom": 2, "magnetic_order": "ferromagnetic"}, "notes_on_the_results": {"notes": ["The free electrons' plasma energy is 3.56 eV (3.9 across c and 2.6 along c). The plasmon is given for light polarised across c, where the crystal conducts best. That polarisation's ε₁ first rises through zero at 0.75 eV, but with an ε₂ of 22 that is too damped to count as a plasmon. The lowest zero that is sharp, or has little loss, is the plasmon at 12.63 eV.", "Up to 8 eV, the mean ε₂ of the transitions between bands has a local peak of 27 at 1.4 eV. For light polarised across c, the ε₂ of the transitions between bands is already over 1 at 0.3 eV, the lowest energy that is looked at, so no onset is given. A clear window, in which it stays under 1 just above the plasmon, is looked for only where the plasmon lies under 5 eV.", "At 633 nm, depending on the polarisation, it reflects 52% across c and 58% along c, a contrast of 6 points.", "The absorption of a small sphere of it in water has no strong, clear peak between 0.5 and 5 eV, but rises to 58 μm² per μm³ by 5 eV. The sphere's plasmon needs ε₁ near −3.5 and a small ε₂.", "From 3.70 eV to 4.54 eV, ε₁ is negative for one polarisation and positive for another, and that is the widest of several such stretches. But to count as hyperbolic it has to be larger in size than ε₂ in both, and no such range is 0.05 eV wide. Within that stretch it comes nearest at 4.16 eV, where ε is −0.93 + 5.3i across c and 1.0 + 6.3i along c."]}, "run_times": {"this_property": ["r²SCAN single point with independent-particle optics (6 atoms, 2,048 k-points, 43 bands, k·p interpolation between the k-points, spin-polarised): 66 s on 4 vCPUs (Intel Xeon)."]}}